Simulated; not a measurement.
{"formula": "RbWO(P2O7)", "space_group": "P2_1/c", "property": "refractive index and optical absorption", "method": {"name": "r²SCAN+U by independent particles, moved to HSE06's gap, without excitons, local fields, phonons or spin–orbit coupling", "program": "dft", "known_error": "We have no test on magnets, and in our tests on 54 other crystals with direct gaps over 1.2 eV, it missed the refractive index measured below the gap by 3% on average."}, "notes": ["In a magnet one shift for all transitions is crude, and those within an ion's own shell, which colour many such crystals, are missing. If p, d or f levels of W form a band edge, spin–orbit coupling mixes them, which can brighten a weak or forbidden transition, though not one that parity forbids, and can shrink the spread between polarisations.", "Spin–orbit coupling, which is left out, may change the gap and this spectrum.", "The onsets share the error of HSE06's gap. In our one test on a magnet of a 4d or 5d metal HSE06's gap was about 2 eV wider than the measured one, and in 44 magnetic insulators of 3d metals it missed by 0.7 eV on average.", "Coordinates of k are in the reciprocal axes of the conventional cell.", "The remaining notes are on the crystal's structure and ground state.", "The gap in r²SCAN+U may be too narrow, but a U on Mo or W can also open a gap in a crystal that is really a metal.", "The magnetic orders were compared without spin–orbit coupling, which is strong on W, and can change which is lowest.", "r²SCAN+U can choose the wrong magnetic order, or give one to a crystal that really has none.", "A U can give moments to a compound with one d electron that really has none, as it does the metal SrVO₃, and VO₂, whose ions really pair."], "caution": "Some of these results are doubtful; see the notes after them.", "structure": {"cell": {"a": 5.105, "b": 11.981, "c": 12.77, "beta": 112.93}, "sites": [["Rb", "4e", 0.2041, 0.1229, 0.4646], ["W", "4e", 0.4142, 0.1059, 0.174], ["P", "4e", 0.1023, 0.7064, 0.8336], ["P", "4e", 0.1189, 0.0721, 0.8744], ["O", "4e", 0.0625, 0.2012, 0.1363], ["O", "4e", 0.0838, 0.1833, 0.8002], ["O", "4e", 0.1421, 0.6031, 0.9018], ["O", "4e", 0.1796, 0.5366, 0.639], ["O", "4e", 0.252, 0.5158, 0.3255], ["O", "4e", 0.2993, 0.1098, 0.9929], ["O", "4e", 0.3863, 0.7483, 0.3359], ["O", "4e", 0.4832, 0.6023, 0.1819]], "relaxed_in": "r²SCAN+U (U = 3 eV on W)", "starting_structure": "a calculated one from the Materials Project"}, "values": {"refractive_index_at_long_wavelengths": 1.71, "electronic_permittivity": 2.92, "refractive_index_at_589_nm": 1.74, "refractive_index_at_589_nm_by_polarisation": {"along b": 1.7, "at 11° from a": 1.7, "at 12° from c": 1.8}, "birefringence_at_long_wavelengths": 0.094, "birefringence_at_589_nm": 0.104, "abbe_number": 34, "onset_of_direct_absorption_at_1_per_μm_eV": 5.09, "onset_above_band_gap_eV": 2.26, "onset_of_direct_absorption_at_10_per_μm_eV": 5.34, "direct_absorption_at_589_nm_per_μm": 0, "efficiency_of_an_ideal_solar_cell_0.5_μm_thick_by_direct_absorption_percent": 1.3}, "ground_state": {"method": "r²SCAN+U", "program": "dft", "energy_above_hull_meV_per_atom": 0, "magnetic_order": "ferromagnetic", "kind_of_order_is_decided_in_this_method": false}, "notes_on_the_results": {"notes": ["Every transition is moved up by 0.12 eV, which makes the least direct gap 3.02 eV, as in HSE06. The band gap in HSE06 is 2.83 eV, and without a phonon or the flip of a spin nothing is absorbed between the two.", "The transition across r²SCAN+U's least direct gap, at a point near k = (0.47, 0, −0.61), is forbidden or nearly so: its Kane energy 2|p|²/m is under 0.01 eV. The first transition at that point whose mean Kane energy is 1 eV or more lies 2.72 eV higher.", "Direct absorption that is under 1 per μm, but can still matter in a thick piece, begins at the least direct gap of 3.02 eV.", "Some polarisation reaches 1 per μm at 3.09 eV, but from 3.36 to 4.96 eV none does, and only at 5.12 eV do they all. The first polarisation lies at 14° from a and the last along b, 90° apart. In between, the strongest absorption falls back to 0.00 per μm, at 4.00 eV.", "Up to 10 eV, the mean ε₂, smoothed by 0.1 eV, has peaks of 2.1 at 5.9 eV, 1.6 at 7.3 eV and 1.6 at 7.8 eV.", "Sunlight (AM1.5G) offers 2.9 mA/cm² above the band gap of 2.83 eV, of which a film 500 nm thick on a mirror, with no reflection at its front, absorbs 0.6 by direct transitions. With only the radiative loss of a perfect absorber with that gap, a film's efficiency would be 1.3%.", "A weaker band lies below the main absorption, and the onset at 1 per μm may be either's.", "HSE06 can hold up moments and open a false gap in a compound of a 4d or 5d metal that is really a metal, as many ruthenates and molybdates are.", "The remaining notes are on the crystal's structure and ground state.", "The magnetic order is undecided, since the lowest states are too close to rank with confidence.", "The gap depends on the order: in r²SCAN+U and on the same k-points, another state, with opposed spins and no net moment, has a gap that is 0.27 eV wider."]}, "run_times": {"this_property": ["HSE06 single point with band energies, 2 runs (48 atoms, 12 k-points, bands at 5 k-points, spin-polarised): 68 to 94 s each on 32 vCPUs (AMD EPYC).", "PBEsol+U single point, 2 runs (48 atoms, 4 k-points, spin-polarised): 24 to 25 s each on 4 vCPUs (AMD EPYC).", "PBEsol+U search for the lowest filling of the orbitals (48 atoms, 4 k-points, spin-polarised, light settings): 2.0 min on 4 vCPUs (AMD EPYC).", "r²SCAN+U single point with independent-particle optics (48 atoms, 72 k-points, 36-point k-mesh for the optics, 334 bands, k·p interpolation between the k-points, spin-polarised): 3.5 min on 16 vCPUs (AMD EPYC).", "r²SCAN+U single point with independent-particle optics (48 atoms, 72 k-points, 1 k-point for the optics, 97 empty bands, spin-polarised): 3.1 min on 16 vCPUs (AMD EPYC).", "Together these used 3.4 vCPU-hours."]}}